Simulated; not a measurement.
{"formula": "GdCu2Sn2", "space_group": "P4/nmm", "property": "surface energy and work function", "of": {"face": "(0 0 1)", "terminations": ["Gd, with Sn at 1.16 Å beneath it as cut", "Cu, with 2 Sn at 1.46 Å beneath it as cut"]}, "method": {"name": "r²SCAN on a slab", "program": "dft", "known_error": "In our r²SCAN tests on four faces of Fe and Ni, work functions were 0.25 to 1.0 eV too low, and Fe's mean surface energy matched measurement; other magnets' are untested."}, "notes": ["The slab was started in the crystal's magnetic order, and no other was tried at the face.", "The surface stress is rough: in our test on one face of a metal, it went from 0.8 to 1.9 N/m with the mesh and the thickness.", "The moments are sizes, for each element's outermost atoms, however deep those lie. Each is within a sphere whose radius is about 0.4 of its atom's shortest bond, so a change in that bond at the face changes the value by that alone.", "The cut breaks 20.8 Gd–Cu (3.37 Å), 20.8 Gd–Sn (3.55 Å) and 5.2 Cu–Sn (2.49 Å) bonds per nm², for the two new faces together.", "The slab's two sides differ, so its energy and stress are their means, and any pair of numbers is in the order of the terminations.", "The slab is bare and stoichiometric. A learned potential (PET-OMat, with Tb for Gd) chose its cut and starting positions, from which r²SCAN relaxed it, with its middle held. A reconstruction may have been missed, and no other thickness was tried.", "The values leave out spin–orbit coupling.", "The remaining notes are on the crystal's structure and ground state.", "A real form can lie above another if it is made at high pressure or temperature. DFT can also misrank two forms, as r²SCAN puts rutile above anatase, and hcp Co above bcc.", "r²SCAN puts grey tin, the reference for Sn, about 0.1 eV per atom too far below white tin, the metal (against the real difference in Mehl et al., arXiv:2010.07168). So a metal's formation energy can be about 0.1 eV too high for each Sn atom, as our fit to measured intermetallics also finds, with a wide scatter. That changes its energy above the hull only where elemental Sn is a competing phase.", "r²SCAN can choose the wrong magnetic order in a metal."], "caution": "The crystal's structure or ground state is in some doubt; see the notes after the results.", "structure": {"origin_choice": 2, "cell": {"a": 4.382, "c": 10.632}, "sites": [["Gd", "2c", 0.25, 0.25, 0.2373], ["Cu", "2a", 0.75, 0.25, 0], ["Cu", "2c", 0.25, 0.25, 0.6376], ["Sn", "2b", 0.75, 0.25, 0.5], ["Sn", "2c", 0.25, 0.25, 0.8717]], "relaxed_in": "r²SCAN", "starting_structure": "a calculated one from the Materials Project", "slab": {"atoms": 10, "thickness_A": 10.6, "surface_cell": {"a": 4.38, "b": 4.38, "gamma": 90.0}}}, "values": {"mean_surface_energy_J_per_m2": 0.99, "work_function_eV": [3.05, 3.99], "mean_tensile_surface_stress_averaged_over_directions_N_per_m": -0.2, "outer_atoms_move_out_from_slab_middle_A": [{"Gd": -0.51}, {"Cu": -0.09}], "moment_within_spheres_of_topmost_atoms_μB": [{"Gd": 7.09}, {"Gd": 7.14}], "their_moment_within_spheres_in_the_crystal_μB": [{"Gd": 7.15}, {"Gd": 7.15}]}, "ground_state": {"method": "r²SCAN", "program": "dft", "energy_above_hull_meV_per_atom": 20, "magnetic_order": "antiferromagnetic"}, "notes_on_the_results": {"notes": ["The remaining notes are on the crystal's structure and ground state.", "Another structure of this formula, one built by analogy with a form of GdCu₂Ge₂, in space group C2/m, lies 18 meV per atom below the crystal."]}, "run_times": {"this_property": ["The learned potential PET-OMat, first guess at the structure, which DFT may not use (10 atoms): 12 s on 4 vCPUs (AMD EPYC).", "The learned potential PET-OMat, screening and relaxations of candidate slabs, 3 runs (at most 96 atoms): from 37 s (1 face) to 5.5 min (13 faces) on 16 vCPUs (AMD EPYC), summing to 7.3 min.", "r²SCAN relaxation in a fixed cell, 3 runs (spin-polarised, cell with vacuum): from 22 s (10 atoms, 81 k-points, 4 steps) to 8.2 min (40 atoms, 27 k-points, 6 steps) on 16 vCPUs (Intel Xeon), summing to 13 min.", "r²SCAN single point, 6 runs (spin-polarised): from 18 s (10 atoms, 169 k-points, cell with vacuum) to 6.3 min (30 atoms, 78 k-points, cell with vacuum) on 16 vCPUs (Intel Xeon), summing to 18 min.", "Together these used 10 vCPU-hours.", "These runs were for 3 cuts of its faces together."]}}